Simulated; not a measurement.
{"formula": "PbCN2", "space_group": "Pnma", "property": "Seebeck coefficient against doping and temperature", "of": {"carriers": "holes"}, "method": {"name": "Boltzmann equation at a constant relaxation time, on HSE06's bands with spin–orbit coupling, as our own script fitted them to its levels and r²SCAN's", "program": "The DFT code and BoltzTraP2 26.3.1", "known_error": "In our only tests with gaps over 1 eV in r²SCAN, on three oxides and TiCoSb, whose gaps reach 2.2 eV, it fell short of all 14 measured coefficients, typically by a third. Our checks add no k-points between the lines that a note describes, so a value can occasionally be off by several times what they show, above all where many bands cross near an edge, as in a supercell."}, "notes": ["Each mass is that of one parabolic band with as many holes and the same conductivity or Seebeck coefficient.", "The values without an axis are for grains of all orientations side by side.", "While one sign of carrier conducts, the coefficient depends on how the relaxation time changes with energy, and not on its length. The second set of values has scattering in proportion to the density of states, which in doped crystals missed measurements by more, nearly always falling short, and sometimes had the wrong sign.", "Doping only moves the Fermi level in the static crystal's bands, which is crude at 10²¹ per cm³. Phonon drag and polarons are left out, and whether the crystal can be so doped or so heated isn't calculated.", "The remaining notes are on the crystal's structure and ground state.", "With spin–orbit coupling a gap in r²SCAN+rVV10 is usually too narrow, so it needn't be nearer the real one than the gap without."], "caution": "Some of these results are doubtful; see the notes after them.", "structure": {"cell": {"a": 5.535, "b": 3.83, "c": 11.714}, "sites": [["Pb", "4c", 0.1097, 0.25, 0.1378], ["C", "4c", 0.3814, 0.25, 0.9005], ["N", "4c", 0.0812, 0.25, 0.6425], ["N", "4c", 0.1723, 0.25, 0.9392]], "relaxed_in": "r²SCAN+rVV10", "starting_structure": "a calculated one from the Materials Project"}, "values": {"net_doping_per_cm3": [1e+18, 1e+19, 1e+20, 1e+21], "seebeck_coefficient_microvolt_per_K": {"300 K": [674, 476, 280, 101], "600 K": [751, 552, 355, 165], "900 K": [793, 594, 396, 202]}, "seebeck_coefficient_with_scattering_by_density_of_states_microvolt_per_K": {"300 K": [604, 408, 224, 77], "600 K": [711, 512, 317, 138], "900 K": [765, 567, 370, 182]}, "seebeck_coefficient_by_axis_microvolt_per_K": {"a": {"300 K": [683, 484, 286, 102], "600 K": [756, 558, 360, 170], "900 K": [799, 601, 403, 209]}, "b": {"300 K": [665, 466, 270, 90], "600 K": [734, 535, 338, 146], "900 K": [773, 574, 376, 181]}, "c": {"300 K": [656, 458, 268, 108], "600 K": [748, 550, 353, 164], "900 K": [787, 588, 390, 194]}}, "conductivity_over_relaxation_time_1e18_per_ohm_m_s": {"300 K": [0.031, 0.31, 3.1, 28], "600 K": [0.028, 0.28, 2.7, 26], "900 K": [0.025, 0.25, 2.5, 24]}, "conductivity_over_relaxation_time_by_axis_1e18_per_ohm_m_s": {"a": {"300 K": [0.056, 0.56, 5.7, 53], "600 K": [0.053, 0.53, 5.3, 50], "900 K": [0.05, 0.5, 5.0, 48]}, "b": {"300 K": [0.018, 0.18, 1.8, 15], "600 K": [0.015, 0.15, 1.5, 13], "900 K": [0.012, 0.12, 1.2, 11]}, "c": {"300 K": [0.018, 0.18, 1.7, 15], "600 K": [0.015, 0.15, 1.5, 14], "900 K": [0.014, 0.14, 1.4, 13]}}, "fermi_level_below_the_valence_band_top_eV": {"300 K": [-0.13, -0.07, -0.01, 0.09], "600 K": [-0.32, -0.2, -0.08, 0.06], "900 K": [-0.53, -0.36, -0.17, 0.03]}, "conductivity_mass_in_electron_masses": {"300 K": [0.92, 0.92, 0.92, 1.0], "600 K": [1.0, 1.0, 1.0, 1.1], "900 K": [1.1, 1.1, 1.1, 1.2]}, "seebeck_mass_in_electron_masses": {"300 K": [4.0, 4.0, 4.0, 3.6], "600 K": [3.7, 3.7, 3.6, 3.5], "900 K": [3.4, 3.4, 3.4, 3.3]}, "highest_power_factor_over_relaxation_time_1e10_W_per_m_K2_s": {"300 K": 33, "600 K": 70, "900 K": 99}, "doping_at_that_power_factor_per_cm3": {"300 K": 4e+20, "600 K": 1e+21, "900 K": 1e+21}, "seebeck_coefficient_at_that_power_factor_microvolt_per_K": {"300 K": 161, "600 K": 165, "900 K": 202}, "gap_of_these_bands_eV": 2.37}, "ground_state": {"method": "r²SCAN+rVV10", "program": "dft", "energy_above_hull_meV_per_atom": 53, "magnetic_order": "none"}, "notes_on_the_results": {"notes": ["The bands are r²SCAN's, corrected by a fit to HSE06's own levels at 38 k-points. Near the edges the fit misses a point that is left out of it by about 2 meV, on average.", "The bands have a gap of 2.37 eV, against a gap of 1.88 eV in r²SCAN with spin–orbit coupling.", "Within 0.3 eV of their top, the valence bands have maxima at a point near k = (0.21, 0, 0) (2 valleys), at a point near k = (0.47, 0.4, 0.17) (2 valleys, 0.02 eV lower) and at a point near k = (0.5, 0.38, 0.5) (2 valleys, 0.03 eV lower). Here k is in the reciprocal axes of the conventional cell. Valleys with a barrier of under 15 meV between them count as one. Where two bands cross, the interpolation can make the crossing look like a valley.", "The sums count the calculated bands' states within 1.2 eV of the band edges, with BoltzTraP2's limit on the Fermi function's argument (fd._FD_XMAX) set to 60. For the second set, our script finds the mean squared velocity at each energy in bins of 0.005 meV, on up to eight randomly shifted k-meshes.", "BoltzTraP2 interpolated the bands from 1,554 k-points that symmetry leaves distinct, and misses further points near the edges by about 1 meV. The crystal's lattice planes lie up to 11.7 Å apart, so each k-point near a band edge was put on a line of 16 across the zone, at right angles to those planes. As a check, the sums were repeated with lines of half as many, and with a Fourier series that is smoother from one line to the next, each time with other random shifts. That changes the given tables of Seebeck coefficients and conductivities by 2% or less, with a coefficient's size taken as at least 86 μV/K and at most 500.", "The highest power factor is sought among the dopings of 10¹⁷ to 10²¹ per cm³ that give the coefficient the carriers' own sign, and leave the Fermi level within 0.5 eV of the gap. At 600 and 900 K it is still rising at one of those limits.", "The remaining notes are on the crystal's structure and ground state.", "Spin–orbit coupling narrows the gap in r²SCAN+rVV10 little, if at all. In our tests on such compounds of Pb, Bi or Po, that gap was typically 20 to 30% narrower than HSE06's, which may itself be too wide."]}, "run_times": {"this_property": ["r²SCAN single point, 2 runs (16 atoms): 8 s (32 k-points) and 17 s (160 k-points) on 4 vCPUs (AMD EPYC).", "r²SCAN single point with band energies (16 atoms, 32 k-points, bands at 82 k-points): 7 s on 16 vCPUs (AMD EPYC).", "r²SCAN single point with band energies, 3 runs (16 atoms, 32 k-points): from 8 s (bands at 5 k-points) to 12 s (bands at 38 k-points) on 4 vCPUs (AMD EPYC), summing to 30 s.", "r²SCAN+SOC single point with band energies, 9 runs (16 atoms, 32 k-points): from 9 s (bands at 8 k-points) to 38 s (bands at 123 k-points) on 16 vCPUs, summing to 3.4 min.", "Gaussian-process model of a hybrid's correction to the bands, 3 runs: 2 s each on 4 vCPUs (AMD EPYC), summing to 6 s.", "HSE06+SOC single point with band energies, 2 runs (16 atoms, 18 k-points, light settings): 66 s (bands at 12 k-points) and 1.7 min (bands at 18 k-points) on 16 vCPUs (AMD EPYC).", "r²SCAN+SOC single point with band energies, 8 runs (16 atoms, 32 k-points, bands at 132 k-points): 35 s to 1.8 min each on 16 vCPUs (Intel Xeon), summing to 9.2 min.", "BoltzTraP2, band interpolation and Boltzmann transport, 3 runs (16 atoms, 11 bands): from 34 s (886 irreducible k-points) to 79 s (1,554 irreducible k-points) on 4 vCPUs (Intel Xeon), summing to 2.5 min.", "BoltzTraP2, band interpolation and search for valleys (16 atoms, 11 bands, 504 irreducible k-points): 18 s on 4 vCPUs (Intel Xeon).", "Together these used 4.4 vCPU-hours."]}}